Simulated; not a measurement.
{"formula": "C4H3N2O3PZn", "space_group": "P2_1/c", "property": "band gap", "method": {"name": "HSE06, without phonons or spin–orbit coupling, but for the values that name the coupling", "program": "dft", "known_error": "In our tests on crystals other than halides to which it gave 4 to 6 eV, HSE06 missed 14 measured band gaps by 0.4 eV on average, nearly always too narrow, and 28 edges of absorption by as much, either way."}, "notes": ["HSE06's band edges were sought on its k-mesh, at points where the ground state's bands lie at or near their edges, and where its own levels pointed to a narrower gap. So a place that symmetry doesn't fix is usually taken from those bands, and is only rough.", "Coordinates of k are in the reciprocal axes of the conventional cell."], "caution": "The crystal's structure or ground state is in some doubt; see the notes after the results.", "structure": {"cell": {"a": 7.475, "b": 7.71, "c": 11.61, "beta": 118.67}, "sites": [["Zn", "4e", 0.0365, 0.2264, 0.399], ["C", "4e", 0.3134, 0.7251, 0.375], ["C", "4e", 0.3756, 0.0985, 0.1541], ["C", "4e", 0.4258, 0.5948, 0.2436], ["C", "4e", 0.4872, 0.2238, 0.0219], ["P", "4e", 0.0991, 0.6831, 0.8881], ["O", "4e", 0.0755, 0.1865, 0.7519], ["O", "4e", 0.0707, 0.6999, 0.4836], ["O", "4e", 0.1683, 0.5017, 0.9436], ["N", "4e", 0.2731, 0.664, 0.2572], ["N", "4e", 0.3325, 0.1667, 0.0379], ["H", "4e", 0.2476, 0.0529, 0.165], ["H", "4e", 0.3859, 0.5404, 0.148], ["H", "4e", 0.4486, 0.2253, 0.4258]], "relaxed_in": "r²SCAN+rVV10", "starting_structure": "a measured one from the Crystallography Open Database"}, "values": {"band_gap_eV": 4.18, "gap_type": "direct", "valence_top_at": "near k = (0.09, 0.11, −0.22)", "conduction_bottom_at": "near k = (0.09, 0.11, −0.22)", "least_direct_gap_eV": 4.18, "band_gap_with_spin_orbit_eV": 4.18}, "ground_state": {"method": "r²SCAN+rVV10", "program": "dft", "energy_above_hull_meV_per_atom": 222, "band_gap_eV": 2.86, "magnetic_order": "none"}, "notes_on_the_results": {"notes": ["The conduction bands are as low at a point near k = (0.03, 0, −0.43), to within 0.01 eV.", "Spin–orbit coupling doesn't change the gap in r²SCAN on this structure, and so is taken not to change HSE06's.", "The remaining notes are on the crystal's structure and ground state.", "Its volume ends 5% smaller than in the measured structure from which it began."]}, "run_times": {"this_property": ["HSE06 single point with band energies (56 atoms, 18 k-points, bands at 9 k-points): 36 s on 32 vCPUs (AMD EPYC).", "r²SCAN single point, 2 runs (56 atoms): 9 s (18 k-points) and 16 s (60 k-points) on 16 vCPUs (AMD EPYC).", "r²SCAN single point with band energies, 4 runs (56 atoms, 18 k-points): from 10 s (bands at 8 k-points) to 28 s (bands at 68 k-points) on 16 vCPUs (AMD EPYC), summing to 78 s.", "r²SCAN+SOC single point with band energies (56 atoms, 18 k-points, with a search for the band edges over many further k-points): 32 s on 16 vCPUs (AMD EPYC).", "Together these used 55 vCPU-minutes.", "Of these, the runs added for a study of the band edges with spin–orbit coupling (methods run: r²SCAN, r²SCAN+SOC) used 36 vCPU-minutes.", "A calculation may also rest on runs that weren't added for it."]}}